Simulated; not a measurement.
{"fragment": "Co(cyclo[CCHCHCHCH])(CO)2", "formula": "CoC7H4O2", "face": "Co(0001)", "about": "Part of a network of reactions for the thermal atomic layer deposition of Co on itself. The slab was cut from the crystal at rev-vdW-DF2's lattice (a = 2.478, c = 4.003 Å), and is 6.0 Å thick, with its lowest 50% of atoms held. It's a magnet in rev-vdW-DF2, with up to 1.7 μB on an atom, and the learned potentials that proposed its structures take no spin. In rev-vdW-DF2's tests of this slab with Cl, CO and an adatom, a finer k-mesh than the energies' moved an energy of adsorption by up to 0.02 eV (1.2%), a wider cell (where the site was the same) by 0.01 eV (0.7%), and more held layers by 0.02 eV (0.9%), where the percentages are of those energies' mean size. r²SCAN+rVV10 makes the clean slab a stronger magnet than rev-vdW-DF2 does (1.80 μB an atom against 1.67), and can stand apart on it: counted from CH₄ and H₂, it puts a C atom 0.67 eV higher, against at most 0.13 on the pure metals without spin.", "method": "Plane-wave PAW DFT. rev-vdW-DF2 made the structures and vibrations, from starts that learned potentials proposed, and r²SCAN+rVV10, optB88-vdW and RPBE are single points on those structures. optB88-vdW is close kin to rev-vdW-DF2, so their agreement shows little, and RPBE has no dispersion, so it binds large fragments too weakly. A star marks what is adsorbed. Each fragment is alone in its cell on a clean face, where a film that grows is crowded and rough. Energies are electronic, with no zero-point energy unless they say so. The slab is Co100, with its lowest 50 atoms held, in a cell of 1.33 nm² by 22.5 Å, with a dipole correction. Its k-mesh is 2×2 shifted for structures and 2×2 shifted for energies, which are extrapolated from a Gaussian smearing of 0.2 eV. Each energy had a search for lower electronic states. rev-vdW-DF2's also tested for a magnet, and the other methods have spin only where it found one. Free molecules and solids were relaxed in rev-vdW-DF2 too, in cells and meshes of their own, and each method has one cutoff for them and the slab. Atoms count as bonded within 1.22 times the sum of their covalent radii plus 0.1 Å, and hollows of different stacking aren't told apart. Wavenumbers are with the slab held still, so by the reduced mass the stretch of a bond to one of its atoms is too low, by up to about half where that atom is much the lighter.", "search": "The learned potential PET-MAD relaxed 112 starts, which were made by docking it at random sites. It then tried 96 changes to the lowest. Another learned potential relaxed 144 more starts. DFT relaxed 5 of the proposed structures.", "known_errors": ["Against 9 binding energies of H, O and small molecules on Ru, Rh and Ir, derived from measurements, the mean absolute error was 0.33 eV (29% of the mean size) in rev-vdW-DF2, 0.49 (43%) in r²SCAN+rVV10, 0.33 (29%) in optB88-vdW and 0.29 (25%) in RPBE. In rev-vdW-DF2, all of them were too strong. RPBE's error is mostly that of NH₃ and two alkanes, which it binds too weakly or not at all. In rev-vdW-DF2, 7 differences between them of over 0.2 eV (0.61 on average) were 25% off, and 100% had the right sign. So rev-vdW-DF2 missed our pass mark (0.2 eV and 25%, with differences under 50% off and 85% right in sign). Trends between faces are barely tested. No measured case had a halogen, a precursor or a large ligand, or was on Mo or a compound.", "In all 26 whole reactions that were checked against tabulated enthalpies (of metal halides, carbonyls and RuO₄), all four methods put the way from the gaseous precursor to the film too far uphill, by a mean 1.6 to 1.9 eV a molecule (47% to 57% of the mean size). Their spread doesn't show this error, and how it's shared among the steps is unknown.", "A random 75 early fragments were searched again, about three times as hard and from another seed. In rev-vdW-DF2 that found a state over 0.1 eV lower (3% of a mean formation energy) in 6 of them, by at most 0.8 eV. The larger ones among them had had about 50 to 65 starts on PET-MAD, where later ones have 112."], "first_starts_that_became_something_else_on_PET-MAD": {"Co(cyclo[CCHCHCHCH])(CO)* + CO*": 6, "Co(cyclo[C(CO)CHCHCHCH])(CO)*": 4, "Co(CHCHCHCHC)(CO)2*": 1}, "formation_energy_eV": {"reaction": "Co(solid) + 7 CH4(g) + 2 H2O(g) → Co(cyclo[CCHCHCHCH])(CO)2* + 14 H2(g)", "rev-vdW-DF2": 7.63, "r²SCAN+rVV10": 9.15, "optB88-vdW": 7.62, "RPBE": 10.86, "range": "3.24 eV, 37% of their mean size (1.53 eV without RPBE)", "signs": "agree"}, "in_rev-vdW-DF2": {"bonded": "Co to 3 Co; C to 1 Co (×6); C to 3 Co", "bonds_to_the_slab_Å": {"Co1–Co(s)": [2.35, 2.44, 2.49], "C2–Co(s)": [1.99], "C3–Co(s)": [2.16], "C5–Co(s)": [2.07], "C7–Co(s)": [2.17], "C9–Co(s)": [2.1], "C11–Co(s)": [1.84, 1.93, 2.04], "C13–Co(s)": [1.86]}, "own_bonds_Å": {"Co1–C2": 1.9, "C2–C3": 1.46, "C3–C5": 1.45, "C5–C7": 1.47, "C2–C9": 1.48, "C7–C9": 1.44, "Co1–O12": 2.0, "C11–O12": 1.25, "Co1–C13": 1.86, "C13–O14": 1.19}, "bader_charge_e": -1.17, "bader_charges_e": {"Co1": 0.61, "C2": -0.28, "C3": -0.16, "C5": -0.14, "C7": -0.15, "C9": -0.15, "C11": 0.36, "O12": -1.08, "C13": 0.66, "O14": -1.09}, "work_function_eV": {"clean": 5.22, "with_it": 4.96}, "d_band_centre_of_the_bonded_atoms_when_clean_eV": -1.39, "moment_of_the_cell_μB": {"clean": 165.6, "with_it": 162.71}, "largest_move_of_a_slab_atom_Å": 0.15, "wavenumbers_cm-1": "55 82 94 108 159 190 213 240 250 260 278 291 317 353 359 381 411 435 455 560 567 743 753 767 770 839 851 936 975 997 1029 1116 1221 1243 1305 1308 1427 1751 3014 3069 3078 3085", "poses_and_their_eV_above_it_on_the_structures_mesh": [["Co to 3 Co; C to 1 Co (×6); C to 3 Co", 0.0], ["Co to 3 Co; C to 1 Co (×5); C to 2 Co; C to 3 Co", 0.0], ["Co to 3 Co; C to 2 Co; C to 1 Co (×4); C to 3 Co (×2)", 0.14], ["Co to 4 Co; C to 1 Co (×5); C to 3 Co (×2); O to 1 Co", 0.21]], "structure_Å": "Co1 0.00 0.00 1.96; C2 0.23 1.89 1.95; C3 1.47 2.66 1.96; H4 2.43 2.24 2.28; C5 1.15 4.07 2.05; H6 1.81 4.82 2.51; C7 -0.31 4.19 2.08; H8 -0.82 5.05 2.53; C9 -0.87 2.86 2.03; H10 -1.85 2.61 2.44; C11 -2.28 -0.08 1.29; O12 -1.92 0.03 2.49; C13 1.79 -0.53 1.98; O14 2.54 -0.66 2.89; Co(s) -1.02 -0.65 -0.06; Co(s) 1.50 -0.65 0.14; Co(s) 0.24 1.51 -0.01; Co(s) 1.53 3.68 0.05; Co(s) -1.05 3.68 0.10; Co(s) -3.53 -0.65 0.06; Co(s) -2.28 1.53 0.04"}, "doubts": ["Some of these results are doubtful; see the notes after them."], "notes_on_the_results": {"doubts": ["It has a ligand that touches its Co only by another atom than the usual C, which is 2.37 Å away.", "It changes the cell's moment by -2.9 μB in rev-vdW-DF2, but by +1.1 in r²SCAN+rVV10, so their magnetic states may differ.", "It has a ring that lies on the slab, and holds its Co by only one carbon, so it's well on the way to splitting.", "In DFT 1 of its 5 starts didn't stay whole, and the lowest of those became Co(cyclo[CCHCHCHCH])(CO)* + CO*, so this minimum may be a high and short-lived one, whose energy is no guide to how strongly the face binds it."]}, "run_times": ["a search for a fragment's poses with the learned potential PET-MAD (114 atoms): 1,244 s on 16 vCPUs (AMD EPYC).", "relaxations with a learned potential, and not DFT (114 atoms): 21 s on one shared H100.", "rev-vdW-DF2 relaxation of a slab, 6 runs (100 to 114 atoms): 225 to 4,693 s each on 16 vCPUs (AMD EPYC, Intel Xeon).", "rev-vdW-DF2 single point on a slab, with a search for lower electronic states, 4 runs (100 to 114 atoms): 259 to 399 s each on 16 vCPUs (AMD EPYC, Intel Xeon).", "r²SCAN+rVV10 single point on a slab, with a search for lower electronic states, 2 runs (100 to 114 atoms): 455 to 1,144 s each on 16 vCPUs (AMD EPYC, Intel Xeon).", "optB88-vdW single point on a slab, with a search for lower electronic states, 2 runs (100 to 114 atoms): 285 to 900 s each on 16 vCPUs (AMD EPYC, Intel Xeon).", "RPBE single point on a slab, with a search for lower electronic states, 2 runs (100 to 114 atoms): 281 to 422 s each on 16 vCPUs (AMD EPYC).", "rev-vdW-DF2 force constants of an adsorbate by finite differences in the DFT code, 3 runs (114 atoms): 1,316 to 2,305 s each on 16 vCPUs (AMD EPYC, Intel Xeon)."]}